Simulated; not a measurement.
{"series": "Wet etching by H₃PO₄, with 3 further water molecules: Si–SiH₃, with H or SiH₃ on the centre", "what_changes": "the number of SiH₃ groups on the centre", "about": "These values are gathered from the members' own records, and the series may have further members that aren't given here. A pair of members is compared in the methods that have both. The methods disagree on it if two put it in opposite orders, each by more than any stated margin, and it's otherwise too close to tell if one is within that margin. Signs are counted likewise. A percentage is null where the mean size is within the margin. Agreement between methods doesn't show that they're right.", "quantities": [{"quantity": "the free-energy barrier at 25 °C, in kJ/mol, as the largest rise from the separate reactants, their complex or an intermediate", "methods_and_checks": ["Each cluster is a free molecule, whose name gives the bond that breaks after a dash, or as atoms 1 and 2 of its SMILES, and one step's rate isn't a film's etch rate. The functionals' values are def2-TZVPD single points by PySCF 2.15.1, in SMD water unless another continuum is named, on B3LYP-D4's structures, which a learned potential proposed, and with B3LYP-D4's vibrations. Any CCSD(T) is Psi4 1.11's DLPNO, with MP2's correction to the basis limit and ωB97M-V's solvation. The separate reactants are the cluster alone, and the etchant with its waters, each at 1 mol/L but for water, which is pure. Every method's barrier is along the path whose top is the lowest found by ωB97M-V, though it may start from a minimum beside that path, and every method's highest free energy is on that same path, which needn't be the lowest by the other methods. These calculations missed their check against measurements. ωB97M-V's barriers are 13 kJ/mol (17%) off on average for molecules in water, and order 49 of 53 clearly different pairs rightly, but its differences are about as far off as the measured ones are large. Against films' etch rates it's 27 kJ/mol (30%) off for Si, Ge and their compounds, and 44 (54%) too low for metals' oxides. It orders only 24 of 35 clear pairs of films rightly, and wrongly makes nitride faster than silica in dilute HF, and Ge slower than Si in H₂O₂."], "members": [{"member": "SiH₃–SiH₃", "note": "Direct.", "ωB97M-V": 132.4, "PBE0-D3(BJ)": 129.9, "r²SCAN-D4": 126.6, "LC-ωPBE-D3(BJ)": 143.1, "CCSD(T)": 149.7, "ωB97M-V in C-PCM": 136.8}, {"member": "SiH₂(SiH₃)–SiH₃", "note": "Direct.", "ωB97M-V": 133.5, "PBE0-D3(BJ)": 132.5, "r²SCAN-D4": 130.1, "LC-ωPBE-D3(BJ)": 142.8, "ωB97M-V in C-PCM": 138.4}, {"member": "SiH(SiH₃)₂–SiH₃", "note": "Direct.", "ωB97M-V": 146.4, "PBE0-D3(BJ)": 146.9, "r²SCAN-D4": 145.3, "LC-ωPBE-D3(BJ)": 155.0, "ωB97M-V in C-PCM": 151.4}], "agreement": {"margin": 4.0, "all methods": {"on_each_member's_sign": {"agree": 3, "disagree": 0}, "on_each_pair's_order": {"agree": 2, "disagree": 0, "too_close_to_tell": 1}}, "PBE0-D3(BJ) against ωB97M-V": {"on_each_member's_sign": {"agree": 3, "disagree": 0}, "on_each_pair's_order": {"agree": 2, "disagree": 0, "too_close_to_tell": 1}, "mean_difference": -1.0, "mean_absolute_difference_as_percent_of_the_mean_size": 1.0, "mean_absolute_difference_in_changes_between_members_as_percent_of_their_mean_size": 21.4}, "r²SCAN-D4 against ωB97M-V": {"on_each_member's_sign": {"agree": 3, "disagree": 0}, "on_each_pair's_order": {"agree": 2, "disagree": 0, "too_close_to_tell": 1}, "mean_difference": -3.43, "mean_absolute_difference_as_percent_of_the_mean_size": 2.5, "mean_absolute_difference_in_changes_between_members_as_percent_of_their_mean_size": 33.6}, "LC-ωPBE-D3(BJ) against ωB97M-V": {"on_each_member's_sign": {"agree": 3, "disagree": 0}, "on_each_pair's_order": {"agree": 2, "disagree": 0, "too_close_to_tell": 1}, "mean_difference": 9.53, "mean_absolute_difference_as_percent_of_the_mean_size": 6.9, "mean_absolute_difference_in_changes_between_members_as_percent_of_their_mean_size": 15.0}, "ωB97M-V in C-PCM against ωB97M-V": {"on_each_member's_sign": {"agree": 3, "disagree": 0}, "on_each_pair's_order": {"agree": 2, "disagree": 0, "too_close_to_tell": 1}, "mean_difference": 4.77, "mean_absolute_difference_as_percent_of_the_mean_size": 3.5, "mean_absolute_difference_in_changes_between_members_as_percent_of_their_mean_size": 4.3}}}, {"quantity": "the path's highest free energy above the separate reactants at 25 °C, in kJ/mol", "methods_and_checks": ["Each cluster is a free molecule, whose name gives the bond that breaks after a dash, or as atoms 1 and 2 of its SMILES, and one step's rate isn't a film's etch rate. The functionals' values are def2-TZVPD single points by PySCF 2.15.1, in SMD water unless another continuum is named, on B3LYP-D4's structures, which a learned potential proposed, and with B3LYP-D4's vibrations. Any CCSD(T) is Psi4 1.11's DLPNO, with MP2's correction to the basis limit and ωB97M-V's solvation. The separate reactants are the cluster alone, and the etchant with its waters, each at 1 mol/L but for water, which is pure. Every method's barrier is along the path whose top is the lowest found by ωB97M-V, though it may start from a minimum beside that path, and every method's highest free energy is on that same path, which needn't be the lowest by the other methods. These calculations missed their check against measurements. ωB97M-V's barriers are 13 kJ/mol (17%) off on average for molecules in water, and order 49 of 53 clearly different pairs rightly, but its differences are about as far off as the measured ones are large. Against films' etch rates it's 27 kJ/mol (30%) off for Si, Ge and their compounds, and 44 (54%) too low for metals' oxides. It orders only 24 of 35 clear pairs of films rightly, and wrongly makes nitride faster than silica in dilute HF, and Ge slower than Si in H₂O₂."], "members": [{"member": "SiH₃–SiH₃", "ωB97M-V": 132.4, "PBE0-D3(BJ)": 129.9, "r²SCAN-D4": 126.6, "LC-ωPBE-D3(BJ)": 143.1, "CCSD(T)": 149.7, "ωB97M-V in C-PCM": 136.8}, {"member": "SiH₂(SiH₃)–SiH₃", "ωB97M-V": 133.5, "PBE0-D3(BJ)": 132.5, "r²SCAN-D4": 130.1, "LC-ωPBE-D3(BJ)": 142.8, "ωB97M-V in C-PCM": 138.4}, {"member": "SiH(SiH₃)₂–SiH₃", "ωB97M-V": 146.4, "PBE0-D3(BJ)": 146.9, "r²SCAN-D4": 145.3, "LC-ωPBE-D3(BJ)": 155.0, "ωB97M-V in C-PCM": 151.4}], "agreement": {"margin": 4.0, "all methods": {"on_each_member's_sign": {"agree": 3, "disagree": 0}, "on_each_pair's_order": {"agree": 2, "disagree": 0, "too_close_to_tell": 1}}, "PBE0-D3(BJ) against ωB97M-V": {"on_each_member's_sign": {"agree": 3, "disagree": 0}, "on_each_pair's_order": {"agree": 2, "disagree": 0, "too_close_to_tell": 1}, "mean_difference": -1.0, "mean_absolute_difference_as_percent_of_the_mean_size": 1.0, "mean_absolute_difference_in_changes_between_members_as_percent_of_their_mean_size": 21.4}, "r²SCAN-D4 against ωB97M-V": {"on_each_member's_sign": {"agree": 3, "disagree": 0}, "on_each_pair's_order": {"agree": 2, "disagree": 0, "too_close_to_tell": 1}, "mean_difference": -3.43, "mean_absolute_difference_as_percent_of_the_mean_size": 2.5, "mean_absolute_difference_in_changes_between_members_as_percent_of_their_mean_size": 33.6}, "LC-ωPBE-D3(BJ) against ωB97M-V": {"on_each_member's_sign": {"agree": 3, "disagree": 0}, "on_each_pair's_order": {"agree": 2, "disagree": 0, "too_close_to_tell": 1}, "mean_difference": 9.53, "mean_absolute_difference_as_percent_of_the_mean_size": 6.9, "mean_absolute_difference_in_changes_between_members_as_percent_of_their_mean_size": 15.0}, "ωB97M-V in C-PCM against ωB97M-V": {"on_each_member's_sign": {"agree": 3, "disagree": 0}, "on_each_pair's_order": {"agree": 2, "disagree": 0, "too_close_to_tell": 1}, "mean_difference": 4.77, "mean_absolute_difference_as_percent_of_the_mean_size": 3.5, "mean_absolute_difference_in_changes_between_members_as_percent_of_their_mean_size": 4.3}}}, {"quantity": "the free energy of the whole reaction with the neutral reagent, between separate molecules with no explicit water at 25 °C, in kJ/mol", "methods_and_checks": ["Each cluster is a free molecule, whose name gives the bond that breaks after a dash, or as atoms 1 and 2 of its SMILES, and one step's rate isn't a film's etch rate. The functionals' values are def2-TZVPD single points by PySCF 2.15.1, in SMD water unless another continuum is named, on B3LYP-D4's structures, which a learned potential proposed, and with B3LYP-D4's vibrations. Any CCSD(T) is Psi4 1.11's DLPNO, with MP2's correction to the basis limit and ωB97M-V's solvation. The separate reactants are the cluster alone, and the etchant with its waters, each at 1 mol/L but for water, which is pure.", "Against eight measured equilibria, ωB97M-V's net reactions are 28 kJ/mol (109%) too favourable for the four in which HF replaces a borate's OH, and 6 (47%) off on average for the rest."], "members": [{"member": "SiH₃–SiH₃", "ωB97M-V": -81.4, "PBE0-D3(BJ)": -60.4, "r²SCAN-D4": -70.9, "LC-ωPBE-D3(BJ)": -69.9, "CCSD(T)": -78.6, "ωB97M-V in C-PCM": -84.3}, {"member": "SiH₂(SiH₃)–SiH₃", "ωB97M-V": -70.4, "PBE0-D3(BJ)": -49.0, "r²SCAN-D4": -59.4, "LC-ωPBE-D3(BJ)": -59.5, "CCSD(T)": -65.7, "ωB97M-V in C-PCM": -72.8}, {"member": "SiH(SiH₃)₂–SiH₃", "ωB97M-V": -58.4, "PBE0-D3(BJ)": -37.0, "r²SCAN-D4": -47.1, "LC-ωPBE-D3(BJ)": -47.7, "CCSD(T)": -52.7, "ωB97M-V in C-PCM": -60.2}], "agreement": {"margin": 4.0, "all methods": {"on_each_member's_sign": {"agree": 3, "disagree": 0}, "on_each_pair's_order": {"agree": 3, "disagree": 0}}, "PBE0-D3(BJ) against ωB97M-V": {"on_each_member's_sign": {"agree": 3, "disagree": 0}, "on_each_pair's_order": {"agree": 3, "disagree": 0}, "mean_difference": 21.3, "mean_absolute_difference_as_percent_of_the_mean_size": 30.4, "mean_absolute_difference_in_changes_between_members_as_percent_of_their_mean_size": 1.7}, "r²SCAN-D4 against ωB97M-V": {"on_each_member's_sign": {"agree": 3, "disagree": 0}, "on_each_pair's_order": {"agree": 3, "disagree": 0}, "mean_difference": 10.9, "mean_absolute_difference_as_percent_of_the_mean_size": 15.6, "mean_absolute_difference_in_changes_between_members_as_percent_of_their_mean_size": 3.5}, "LC-ωPBE-D3(BJ) against ωB97M-V": {"on_each_member's_sign": {"agree": 3, "disagree": 0}, "on_each_pair's_order": {"agree": 3, "disagree": 0}, "mean_difference": 11.0, "mean_absolute_difference_as_percent_of_the_mean_size": 15.7, "mean_absolute_difference_in_changes_between_members_as_percent_of_their_mean_size": 3.5}, "CCSD(T) against ωB97M-V": {"on_each_member's_sign": {"agree": 3, "disagree": 0}, "on_each_pair's_order": {"agree": 3, "disagree": 0}, "mean_difference": 4.4, "mean_absolute_difference_as_percent_of_the_mean_size": 6.3, "mean_absolute_difference_in_changes_between_members_as_percent_of_their_mean_size": 12.6}, "ωB97M-V in C-PCM against ωB97M-V": {"on_each_member's_sign": {"agree": 3, "disagree": 0}, "on_each_pair's_order": {"agree": 3, "disagree": 0}, "mean_difference": -2.37, "mean_absolute_difference_as_percent_of_the_mean_size": 3.4, "mean_absolute_difference_in_changes_between_members_as_percent_of_their_mean_size": 4.8}}}]}